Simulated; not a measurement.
{"material": "K₀.₅Ag₀.₅NbO₃/KTaO₃ on KTaO₃(001)", "family": "junctions of perovskite oxides", "design": {"substrate": "KTaO3", "face": "001", "first": "K0.5Ag0.5NbO3", "second": "KTaO3"}, "junction": "K₀.₅Ag₀.₅NbO₃/KTaO₃ on KTaO₃(001)", "structure": "perovskite", "substrate": "KTaO₃", "face": "(001)", "method": {"program": "dft", "version": "0.2.0 for most permittivities and relaxations of superlattices", "settings": "PAW at 520 eV. Each layer is relaxed in r²SCAN as a strained bulk crystal. Its band edges are those of a dielectric-dependent hybrid, which is PBE0 with its share of exact exchange set once to the inverse of the layer's electronic permittivity in r²SCAN. r²SCAN adds the shifts from a finer k-mesh and from spin–orbit coupling. The potentials at the atoms of an r²SCAN superlattice line up the two layers, whose middles are held while the interfaces relax, and the barriers are the mean of its two interfaces'."}, "check_against_measurements": {"summary": "The barrier for holes was compared with five measured junctions (Schafranek et al., 2011; Treske et al., 2015; Baniecki et al., 2017; Kim et al., 2019; Hoffmann et al., 2026), which are too few for a verdict. Two of the five are photoemission values that their authors think 0.3 and 0.4 eV too small, and two more junctions were left out since laboratories disagree. Its mean error was 0.58 eV in a value, more than the measured values' mean size of 0.34 eV, and 0.43 eV in a change between two junctions, which beats predicting no change (0.73 eV) only through one of the five. Two barriers calculated as 1.1 eV were measured as 0.16 and 0.30 eV, and one calculated as −0.54 eV as 0.15 eV. HSE06, which hadn't been chosen beforehand, did better on the same five, with 0.37 eV in a value and 0.16 eV in a change. The barrier for electrons did worse than predicting no change, with a mean error of 1.2 eV on six junctions, whose values were derived from valence offsets and gaps, or from tunnelling fits that their authors call underestimates (Kim et al., 2017 and 2019; Cho et al., 2021). Alloys and the gaps are unchecked.", "properties": {"barrier for holes": {"bar": "missed, with too few cases, an error in a change of 0.43 eV, against a bar of 0.35 and 0.73 for predicting no change, and an error in a value of 0.58 eV, against a bar of 0.17", "least_change_taken_as_resolved": "0.75 eV"}}, "failed": {"barrier for electrons": "an error in a change of 0.83 eV, against a bar of 0.13 and 0.27 for predicting no change"}}, "warnings": "An alloy is one small ordered cell, the interfaces are undoped, and the atoms don't vibrate. Whether a layer could be grown, or would relax its strain, separate or take another structure, is untested. Each bulk layer keeps a centre of inversion, so a ferroelectric is calculated unpolarised. The superlattice's free planes can polarise. In five junctions with a titanate, barring their moves in the plane changed the r²SCAN line-up by up to 0.05 eV. Relaxed in the DFT code's r²SCAN, eleven alloys' lattice constants lay from 0.1% below to 0.8% above the interpolated ones, so an alloy's strains can be out by that much. Two B cations in equal amounts are in rock-salt order, whose gap may be far from a random alloy's. The layers share an AO plane at one interface and a BO₂ plane at the other, and the barriers are the mean of the two. Those planes leave no charge even where the cations' valences differ, so any electron gas is left out.", "definitions": "The barrier for electrons is the second layer's conduction edge less the first's, and that for holes is the first's valence edge less the second's. Of the four methods, the last is the result, and the only one that the check against measurements speaks of. The substrate only sets the lattice in the plane. Strain is positive under tension, against a lattice that in an alloy is interpolated linearly between calculated ones.", "barriers_from_the_first_layer_into_the_second_eV": {"r²SCAN": {"electrons": 0.568, "holes": 0.207}, "HSE06": {"electrons": 0.635, "holes": 0.207}, "dielectric-dependent hybrid": {"electrons": 0.731, "holes": 0.45}, "that hybrid with spin–orbit coupling": {"electrons": 0.6, "holes": 0.463}}, "calculated_alignment": "straddling (type I)", "layers": [{"material": "K₀.₅Ag₀.₅NbO₃", "is_an_ordered_model_of_an_alloy": true, "strains_along_the_cell_vectors_in_the_plane_percent": [0.71, 0.71], "principal_strains_in_the_plane_percent": [0.71, 0.71], "strain_along_the_growth_percent": 0.28, "mean_bonds_A": {"Nb–O": 1.992}, "mean_B_O_B_angles_degrees": {"in the plane": 179.9, "across the plane": 179.9}, "electronic_permittivity_r2scan": 6.22, "share_of_exact_exchange": 0.161, "orbitals_of_the_edges_r2scan": {"valence": {"O 2p": 0.839, "Ag 4d": 0.159}, "conduction": {"Nb 4d": 1.0}}, "gap_eV": {"r²SCAN": 1.852, "HSE06": 2.738, "dielectric-dependent hybrid": 2.741, "that hybrid with spin–orbit coupling": 2.712}, "structure_before_relaxing_A": {"symbols": ["O", "O", "O", "O", "O", "O", "O", "O", "O", "O", "O", "O", "Nb", "Nb", "Nb", "Nb", "K", "Ag", "K", "Ag"], "cell": [[5.643, 0.0, 0.0], [0.0, 5.643, 0.0], [0.0, 0.0, 7.890251]], "positions": [[1.269675, 1.551825, -0.197252], [4.091175, 1.269675, 0.197252], [1.551825, 4.373325, -0.197252], [4.373325, 4.091175, 0.197252], [0.282156, 0.0, 1.972563], [2.539344, 2.8215, 1.972563], [1.269675, 1.551825, 4.142378], [4.091175, 1.269675, 3.747873], [1.551825, 4.373325, 4.142378], [4.373325, 4.091175, 3.747873], [-0.282156, 0.0, 5.917688], [3.103656, 2.8215, 5.917688], [0.0, 0.0, 0.0], [2.8215, 2.8215, 0.0], [0.0, 0.0, 3.945125], [2.8215, 2.8215, 3.945125], [2.8215, 0.0, 1.972563], [0.0, 2.8215, 1.972563], [2.8215, 0.0, 5.917688], [0.0, 2.8215, 5.917688]]}, "structure_after_relaxing_A": {"symbols": ["O", "O", "O", "O", "O", "O", "O", "O", "O", "O", "O", "O", "Nb", "Nb", "Nb", "Nb", "K", "Ag", "K", "Ag"], "cell": [[5.643, 0.0, 0.0], [0.0, 5.643, 0.0], [0.0, 0.0, 7.945979]], "positions": [[1.410889, 1.410608, 7.944227], [4.233375, 1.411869, -0.001433], [1.409625, 4.231131, 7.947412], [4.232111, 4.232392, 0.001752], [0.000148, 0.002683, 1.986495], [2.821176, 2.819613, 1.986495], [1.410889, 1.410608, 3.974741], [4.233375, 1.411869, 3.974423], [1.409625, 4.231131, 3.971556], [4.232111, 4.232392, 3.971238], [5.642852, -0.002683, 5.959484], [2.821824, 2.823387, 5.959484], [0.0, 0.0, 0.0], [2.8215, 2.8215, 0.0], [0.0, 0.0, 3.972989], [2.8215, 2.8215, 3.972989], [2.821511, 5e-05, 1.986495], [0.000295, 2.821057, 1.986495], [2.821489, -5e-05, 5.959484], [-0.000295, 2.821943, 5.959484]]}}, {"material": "KTaO₃", "is_an_ordered_model_of_an_alloy": false, "strains_along_the_cell_vectors_in_the_plane_percent": [0.0, 0.0], "principal_strains_in_the_plane_percent": [0.0, 0.0], "strain_along_the_growth_percent": -0.0, "mean_bonds_A": {"Ta–O": 1.995}, "mean_B_O_B_angles_degrees": {"in the plane": 180.0, "across the plane": 180.0}, "electronic_permittivity_r2scan": 4.91, "share_of_exact_exchange": 0.204, "orbitals_of_the_edges_r2scan": {"valence": {"O 2p": 1.0}, "conduction": {"Ta 5d": 1.0}}, "gap_eV": {"r²SCAN": 2.626, "HSE06": 3.579, "dielectric-dependent hybrid": 3.922, "that hybrid with spin–orbit coupling": 3.775}, "structure_before_relaxing_A": {"symbols": ["O", "O", "O", "O", "O", "O", "O", "O", "O", "O", "O", "O", "Ta", "Ta", "Ta", "Ta", "K", "K", "K", "K"], "cell": [[5.643, 0.0, 0.0], [0.0, 5.643, 0.0], [0.0, 0.0, 7.98]], "positions": [[1.269675, 1.551825, -0.19951], [4.091175, 1.269675, 0.19951], [1.551825, 4.373325, -0.19951], [4.373325, 4.091175, 0.19951], [0.282136, 0.0, 1.995], [2.539364, 2.8215, 1.995], [1.269675, 1.551825, 4.18951], [4.091175, 1.269675, 3.79049], [1.551825, 4.373325, 4.18951], [4.373325, 4.091175, 3.79049], [-0.282136, 0.0, 5.985], [3.103636, 2.8215, 5.985], [0.0, 0.0, 0.0], [2.8215, 2.8215, 0.0], [0.0, 0.0, 3.99], [2.8215, 2.8215, 3.99], [2.8215, 0.0, 1.995], [0.0, 2.8215, 1.995], [2.8215, 0.0, 5.985], [0.0, 2.8215, 5.985]]}, "structure_after_relaxing_A": {"symbols": ["O", "O", "O", "O", "O", "O", "O", "O", "O", "O", "O", "O", "Ta", "Ta", "Ta", "Ta", "K", "K", "K", "K"], "cell": [[5.643, 0.0, 0.0], [0.0, 5.643, 0.0], [0.0, 0.0, 7.979833]], "positions": [[1.410542, 1.410984, 7.979311], [4.232042, 1.410516, 0.000522], [1.410958, 4.232484, 7.979311], [4.232458, 4.232016, 0.000522], [0.000791, -5.2e-05, 1.994958], [2.820709, 2.821448, 1.994958], [1.410542, 1.410984, 3.990439], [4.232042, 1.410516, 3.989395], [1.410958, 4.232484, 3.990439], [4.232458, 4.232016, 3.989395], [5.642209, 5.2e-05, 5.984875], [2.822291, 2.821552, 5.984875], [0.0, -0.0, 0.0], [2.8215, 2.8215, 0.0], [0.0, -0.0, 3.989917], [2.8215, 2.8215, 3.989917], [2.821659, -0.000217, 1.994958], [-0.000159, 2.821283, 1.994958], [2.821341, 0.000217, 5.984875], [0.000159, 2.821717, 5.984875]]}}], "superlattice": {"thicknesses_A": {"K₀.₅Ag₀.₅NbO₃": 21.9, "KTaO₃": 25.9}, "atoms_held": [1, 3, 6, 8, 11, 14, 17, 20, 23, 26, 29, 31, 34, 36, 39, 42, 45, 48, 51, 53, 56, 59, 63, 66, 70, 73, 76, 79, 82, 85, 89, 92, 95, 98, 102, 105, 108, 111, 115, 118], "structure_before_relaxing_A": {"symbols": ["O", "O", "O", "O", "O", "O", "O", "O", "O", "O", "O", "O", "O", "O", "O", "O", "O", "O", "O", "O", "O", "O", "O", "O", "O", "O", "O", "O", "O", "O", "O", "O", "O", "Nb", "Nb", "Nb", "Nb", "Nb", "Nb", "Nb", "Nb", "Nb", "Nb", "Nb", "K", "K", "K", "Ag", "Ag", "Ag", "K", "K", "Ag", "Ag", "Ag", "O", "O", "O", "O", "O", "O", "O", "O", "O", "O", "O", "O", "O", "O", "O", "O", "O", "O", "O", "O", "O", "O", "O", "O", "O", "O", "O", "O", "O", "O", "O", "O", "O", "O", "O", "O", "O", "O", "O", "Ta", "Ta", "Ta", "Ta", "Ta", "Ta", "Ta", "Ta", "Ta", "Ta", "Ta", "Ta", "Ta", "K", "K", "K", "K", "K", "K", "K", "K", "K", "K", "K", "K", "K"], "cell": [[5.643, 0.0, 0.0], [0.0, 5.643, 0.0], [0.0, 0.0, 47.7859]], "positions": [[1.410889, 1.410608, 47.784148], [1.410889, 1.410608, 7.944227], [1.410889, 1.410608, 15.890206], [4.233375, 1.411869, 7.944546], [4.233375, 1.411869, 15.890525], [1.409625, 4.231131, 0.001433], [1.409625, 4.231131, 7.947412], [1.409625, 4.231131, 15.893391], [4.232111, 4.232392, 7.947731], [4.232111, 4.232392, 15.89371], [0.000148, 0.002683, 1.986495], [0.000148, 0.002683, 9.932474], [0.000148, 0.002683, 17.878453], [2.821176, 2.819613, 1.986495], [2.821176, 2.819613, 9.932474], [2.821176, 2.819613, 17.878453], [1.410889, 1.410608, 3.974741], [1.410889, 1.410608, 11.92072], [1.410889, 1.410608, 19.866699], [4.233375, 1.411869, 3.974423], [4.233375, 1.411869, 11.920402], [4.233375, 1.411869, 19.866381], [1.409625, 4.231131, 3.971556], [1.409625, 4.231131, 11.917535], [1.409625, 4.231131, 19.863514], [4.232111, 4.232392, 3.971238], [4.232111, 4.232392, 11.917217], [4.232111, 4.232392, 19.863196], [5.642852, 5.640317, 5.959484], [5.642852, 5.640317, 13.905463], [2.821824, 2.823387, 5.959484], [2.821824, 2.823387, 13.905463], [2.821824, 2.823387, 21.851442], [-0.0, -0.0, 0.0], [-0.0, -0.0, 7.945979], [-0.0, -0.0, 15.891958], [2.8215, 2.8215, 7.945979], [2.8215, 2.8215, 15.891958], [-0.0, -0.0, 3.972989], [-0.0, -0.0, 11.918968], [-0.0, -0.0, 19.864947], [2.8215, 2.8215, 3.972989], [2.8215, 2.8215, 11.918968], [2.8215, 2.8215, 19.864947], [2.821511, 5e-05, 1.986495], [2.821511, 5e-05, 9.932474], [2.821511, 5e-05, 17.878453], [0.000295, 2.821057, 1.986495], [0.000295, 2.821057, 9.932474], [0.000295, 2.821057, 17.878453], [2.821489, 5.64295, 5.959484], [2.821489, 5.64295, 13.905463], [5.642705, 2.821943, 5.959484], [5.642705, 2.821943, 13.905463], [5.642705, 2.821943, 21.851442], [1.410542, 1.410984, 23.845878], [1.410542, 1.410984, 31.825711], [1.410542, 1.410984, 39.805544], [4.232042, 1.410516, 23.846922], [4.232042, 1.410516, 31.826755], [4.232042, 1.410516, 39.806588], [4.232042, 1.410516, 0.000522], [1.410958, 4.232484, 23.845878], [1.410958, 4.232484, 31.825711], [1.410958, 4.232484, 39.805544], [4.232458, 4.232016, 23.846922], [4.232458, 4.232016, 31.826755], [4.232458, 4.232016, 39.806588], [4.232458, 4.232016, 0.000522], [0.000791, 5.642948, 25.841358], [0.000791, 5.642948, 33.821191], [0.000791, 5.642948, 41.801024], [2.820709, 2.821448, 25.841358], [2.820709, 2.821448, 33.821191], [2.820709, 2.821448, 41.801024], [1.410542, 1.410984, 27.836839], [1.410542, 1.410984, 35.816672], [1.410542, 1.410984, 43.796505], [4.232042, 1.410516, 27.835795], [4.232042, 1.410516, 35.815628], [4.232042, 1.410516, 43.795461], [1.410958, 4.232484, 27.836839], [1.410958, 4.232484, 35.816672], [1.410958, 4.232484, 43.796505], [4.232458, 4.232016, 27.835795], [4.232458, 4.232016, 35.815628], [4.232458, 4.232016, 43.795461], [5.642209, 5.2e-05, 21.851442], [5.642209, 5.2e-05, 29.831275], [5.642209, 5.2e-05, 37.811108], [5.642209, 5.2e-05, 45.790941], [2.822291, 2.821552, 29.831275], [2.822291, 2.821552, 37.811108], [2.822291, 2.821552, 45.790941], [-0.0, -0.0, 23.8464], [-0.0, -0.0, 31.826233], [-0.0, -0.0, 39.806066], [2.8215, 2.8215, 23.8464], [2.8215, 2.8215, 31.826233], [2.8215, 2.8215, 39.806066], [2.8215, 2.8215, -0.0], [-0.0, -0.0, 27.836317], [-0.0, -0.0, 35.81615], [-0.0, -0.0, 43.795983], [2.8215, 2.8215, 27.836317], [2.8215, 2.8215, 35.81615], [2.8215, 2.8215, 43.795983], [2.821659, 5.642783, 25.841358], [2.821659, 5.642783, 33.821191], [2.821659, 5.642783, 41.801024], [5.642841, 2.821283, 25.841358], [5.642841, 2.821283, 33.821191], [5.642841, 2.821283, 41.801024], [2.821341, 0.000217, 21.851442], [2.821341, 0.000217, 29.831275], [2.821341, 0.000217, 37.811108], [2.821341, 0.000217, 45.790941], [0.000159, 2.821717, 29.831275], [0.000159, 2.821717, 37.811108], [0.000159, 2.821717, 45.790941]]}, "structure_after_relaxing_A": {"symbols": ["O", "O", "O", "O", "O", "O", "O", "O", "O", "O", "O", "O", "O", "O", "O", "O", "O", "O", "O", "O", "O", "O", "O", "O", "O", "O", "O", "O", "O", "O", "O", "O", "O", "Nb", "Nb", "Nb", "Nb", "Nb", "Nb", "Nb", "Nb", "Nb", "Nb", "Nb", "K", "K", "K", "Ag", "Ag", "Ag", "K", "K", "Ag", "Ag", "Ag", "O", "O", "O", "O", "O", "O", "O", "O", "O", "O", "O", "O", "O", "O", "O", "O", "O", "O", "O", "O", "O", "O", "O", "O", "O", "O", "O", "O", "O", "O", "O", "O", "O", "O", "O", "O", "O", "O", "O", "Ta", "Ta", "Ta", "Ta", "Ta", "Ta", "Ta", "Ta", "Ta", "Ta", "Ta", "Ta", "Ta", "K", "K", "K", "K", "K", "K", "K", "K", "K", "K", "K", "K", "K"], "cell": [[5.643, 0.0, 0.0], [0.0, 5.643, 0.0], [0.0, 0.0, 47.7859]], "positions": [[1.412169, 1.411381, 47.789385], [1.410889, 1.410608, 7.944227], [1.410297, 1.411196, 15.890756], [4.233375, 1.411869, 7.944546], [4.232723, 1.411269, 15.891027], [1.411606, 4.231012, 0.004677], [1.409625, 4.231131, 7.947412], [1.410232, 4.231772, 15.893257], [4.232111, 4.232392, 7.947731], [4.232665, 4.23183, 15.893594], [8.2e-05, 0.001568, 1.988401], [0.000148, 0.002683, 9.932474], [0.0001, 0.002007, 17.88024], [2.821341, 2.820648, 1.986834], [2.821176, 2.819613, 9.932474], [2.821084, 2.820443, 17.88024], [1.410521, 1.411022, 3.977117], [1.410889, 1.410608, 11.92072], [1.410518, 1.411109, 19.864581], [4.232809, 1.411298, 3.976932], [4.233375, 1.411869, 11.920402], [4.232428, 1.411318, 19.864222], [1.41028, 4.231779, 3.975109], [1.409625, 4.231131, 11.917535], [1.410145, 4.232038, 19.86318], [4.232521, 4.23202, 3.974871], [4.232111, 4.232392, 11.917217], [4.232362, 4.23226, 19.8628], [5.642853, 5.640788, 5.96031], [5.642852, 5.640317, 13.905463], [2.821732, 2.823012, 5.95935], [2.821824, 2.823387, 13.905463], [2.821756, 2.822418, 21.855211], [1.3e-05, 0.000137, 0.004462], [0.0, 0.0, 7.945979], [-1.6e-05, -3.4e-05, 15.893016], [2.8215, 2.8215, 7.945979], [2.821472, 2.821561, 15.893025], [2.1e-05, -3.5e-05, 3.974728], [0.0, 0.0, 11.918968], [-0.000123, 0.00024, 19.867496], [2.82152, 2.82157, 3.97379], [2.8215, 2.8215, 11.918968], [2.821386, 2.821595, 19.867504], [2.821528, 2.4e-05, 1.992021], [2.821511, 5e-05, 9.932474], [2.821407, 0.000114, 17.878848], [0.000213, 2.821177, 2.001482], [0.000295, 2.821057, 9.932474], [8.2e-05, 2.821308, 17.875636], [2.821506, 5.642971, 5.960556], [2.821489, 5.64295, 13.905463], [5.642819, 2.821817, 5.963571], [5.642705, 2.821943, 13.905463], [5.642796, 2.82182, 21.832905], [1.410989, 1.410734, 23.840431], [1.410542, 1.410984, 31.825711], [1.410805, 1.41086, 39.806692], [4.231645, 1.410489, 23.84088], [4.232042, 1.410516, 31.826755], [4.232242, 1.410881, 39.807182], [4.230996, 1.411613, 0.003812], [1.411193, 4.23304, 23.840998], [1.410958, 4.232484, 31.825711], [1.410781, 4.23231, 39.806672], [4.231839, 4.232869, 23.841197], [4.232458, 4.232016, 31.826755], [4.232204, 4.232311, 39.807263], [4.230999, 4.231335, 0.004563], [0.000187, 5.643244, 25.837214], [0.000791, 5.642948, 33.821191], [0.00018, 5.643138, 41.800936], [2.821329, 2.821528, 25.837216], [2.820709, 2.821448, 33.821191], [2.821322, 2.82153, 41.802043], [1.410762, 1.410885, 27.832446], [1.410542, 1.410984, 35.816672], [1.410773, 1.410987, 43.79912], [4.232392, 1.410875, 27.832177], [4.232042, 1.410516, 35.815628], [4.232235, 1.410969, 43.798898], [1.410789, 4.232287, 27.832435], [1.410958, 4.232484, 35.816672], [1.410746, 4.232227, 43.798877], [4.232386, 4.232245, 27.832056], [4.232458, 4.232016, 35.815628], [4.232236, 4.23223, 43.798776], [5.642686, -0.000248, 21.855215], [5.642685, 2e-06, 29.829712], [5.642209, 5.2e-05, 37.811108], [5.642949, -9.8e-05, 45.79053], [2.82192, 2.821529, 29.829715], [2.822291, 2.821552, 37.811108], [2.821582, 2.821902, 45.793128], [-7e-05, 0.00022, 23.840037], [0.0, 0.0, 31.826233], [-5.2e-05, 9.1e-05, 39.806567], [2.821447, 2.8218, 23.840041], [2.8215, 2.8215, 31.826233], [2.821553, 2.821583, 39.807024], [2.82151, 2.821491, 0.004253], [6.6e-05, 7e-05, 27.833334], [0.0, 0.0, 35.81615], [1.1e-05, 9.2e-05, 43.7968], [2.821587, 2.821562, 27.833333], [2.8215, 2.8215, 35.81615], [2.821495, 2.82164, 43.798078], [2.821491, 5.643143, 25.83844], [2.821659, 5.642783, 33.821191], [2.821495, 5.643077, 41.802281], [5.642988, 2.821614, 25.83104], [5.642841, 2.821283, 33.821191], [5.643008, 2.821583, 41.802731], [2.821416, 0.000271, 21.846402], [2.821529, 3.3e-05, 29.829915], [2.821341, 0.000217, 37.811108], [2.821509, 8.9e-05, 45.795967], [3.7e-05, 2.821522, 29.82945], [0.000159, 2.821717, 37.811108], [9e-06, 2.821601, 45.803102]]}}, "run_times": ["r²SCAN relaxation of a strained layer in the DFT code, 4 runs (20 atoms): 20 to 98 s each on 16 vCPUs (AMD EPYC, Intel Xeon).", "r²SCAN bands and permittivity of a strained layer in the DFT code, 2 runs (20 atoms): 50 to 66 s each on 16 vCPUs (AMD EPYC).", "r²SCAN, HSE06, dielectric-dependent hybrid and spin–orbit levels of a strained layer in the DFT code, 2 runs (20 atoms): 105 to 111 s each on 16 vCPUs (AMD EPYC).", "r²SCAN relaxation of the superlattice (120 atoms): 182 s on 16 vCPUs (Intel Xeon)."]}